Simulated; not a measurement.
{"title": "F₂ breaking the Si–Si chain bond of (*Si)(*SiH)₂SiH, on Si(110), with one H on each top Si atom", "sort": "cleavage of a chain bond", "process": "chemical etching, by neutral molecules or atoms in a vacuum, with no ions, light or solvent", "equation": "(*Si)(*SiH)₂SiH + F₂(g) → (*Si)(*SiH)SiHF + *SiHF", "notation": "A star marks an atom that is bound to the rest of the solid, a dot a dangling bond, and (g) one molecule or atom in the gas.", "surface": "Si(110), with one H on each top Si atom.", "molecules": ["F₂, fluorine"], "series": [{"series": "A molecule breaks one of a surface atom's bonds (the proton's relay: none; the surface: Si(110), with one H on each top Si atom; the site: 1; the bond: to *SiH (a chain bond); the atom's end groups: H; the atom's bonds to the solid: 3)", "what_changes": "the etchant", "here": "F₂"}, {"series": "A molecule breaks one of a surface atom's bonds (the etchant: F₂; the proton's relay: none; the surface: Si(110), with one H on each top Si atom; the site: 1; the atom's end groups: H; the atom's bonds to the solid: 3; the kind of bond: one to the solid)", "what_changes": "the bond", "here": "to *SiH (a chain bond)"}, {"series": "A molecule breaks one of a surface atom's bonds (the etchant: F₂; the proton's relay: none; the surface: Si(110), with one H on each top Si atom; the site: 1; the bond: to *SiH (a chain bond); the atom's bonds to the solid: 3)", "what_changes": "the atom's end groups", "here": "H"}, {"series": "A molecule breaks one of a surface atom's bonds (the etchant: F₂; the proton's relay: none; the atom's end groups: H; the atom's bonds to the solid: 3; the kind of bond: one to the solid)", "what_changes": "the surface and its site, and where an atom has unlike bonds the one that breaks", "here": "Si(110), with one H on each top Si atom; site 1; (*Si)(*SiH)₂SiH; bond to *SiH (a chain bond)"}], "method": {"slab": "The slab was cut from the bulk crystal, with 5 atomic layers and an H-capped back. The lowest layer and its H are held. For this record DFT relaxed all but the 24 held atoms of the slab's 84 (Si₆₀H₂₄), in a periodic cell of 11.53 by 10.87 Å at 90° (1.25 nm²) that is 27.5 Å high. The cell's sides and the held atoms' places were set beforehand, with our DFT code, another plane-wave PAW code.", "dft": "Plane-wave PAW DFT in VASP 6.6.1, with a cutoff of 500 eV, a 2×2 mesh of k-points shifted from Γ by 0.5 and 0.5 of a step, Gaussian smearing of 0.01 eV and a dipole correction. Each gas is one molecule in a box, at the same cutoff. The PAW datasets are VASP's F_GW_new, H_GW and Si, whose projectors are applied in real space on slabs. Structures were converged on r²SCAN+rVV10's own forces, to 0.03 eV/Å unless a doubt says otherwise, by our optimiser, in which a learned potential only chooses the next point. Each energy is then a single point from a fresh start, with its total moment held at a whole number. Where a closed shell on a slab had orbitals that polarise easily, or a narrow gap, a start with opposed moments was tried too, and a triplet if that won, if the gap was narrow or, in r²SCAN+rVV10, if one atom had filled and empty levels close together. A molecule with a small gap was tried at other total moments. Other methods began from r²SCAN+rVV10's moments, and on a slab kept an open shell's total. The lowest state is given, and that search can miss a lower one. The values in HSE06-D3(BJ), rev-vdW-DF2 and RPBE are such single points on r²SCAN+rVV10's structures, and not those methods' own minima or saddles. RPBE has no dispersion term, so can put a state that dispersion binds, as it does a large adsorbed molecule, far too high. Short launches in RPBE start each run, seed its spins, and print the charges of r²SCAN+rVV10's orbitals, which they then hold still. Their energies and forces, of which VASP can warn, aren't used. HSE06's exact exchange is on VASP's coarser grid (PRECFOCK = Fast), which by an estimate puts about 1% of such cases off by 0.02 to 0.05 eV, or over 10% of a small value.", "search": "Paths were searched with the potential PET-MAD (PET-MAD-S 1.6, learned from r²SCAN without spin), with D3(BJ) added. From 2 choices of reacting atoms it relaxed 80 poses with the bonds half made, tried to climb from 9 of them to saddles, and drove the bonds from 26 other starts, and found 1 path. The lowest paths, if any, were then tried in DFT. A lower path, or another reaction altogether, may exist. Any barrier between the gas and the path's start wasn't searched for in DFT. Beside those counts, a second search from 31 new starts, with another learned potential, offered DFT no further path. Paths that begin after some other reaction were refused. That was so for 21 of the first search's tries, so another reaction may come first. The lowest product was also sought by a second search, from new starts. Products with no other broken bond were also sought from every side of the bond. The searches for paths gave DFT none of this step. In a further try DFT led the etchant to the bond along 2 open lines, which PET-MAD had helped to choose. On a line, one of the etchant's atoms was held near points 0.2 Å apart while the rest relaxed roughly, and was then let go. Saddles were sought freely from the humps of any line that ended as asked. Of 2 starts, 1 gave the step's new bonds with no other change, and 1 took the etchant to another atom or bond. The path that is given came from that try.", "clusters": "A value “on a cluster” is the slab's in HSE06-D3(BJ), plus the named method's less HSE06-D3(BJ)'s on H14F2Si6, which is cut from each structure around the reacting atoms, with H on its 10 cut bonds. A gas is its own cluster. Those runs are PySCF's, all-electron and scalar-relativistic (X2C), with density fitting and no counterpoise correction. The functionals are in x2c-TZVPPall with added diffuse functions, and the VV10 and rVV10 terms are evaluated on densities that were converged without them. CCSD(T) is on restricted Hartree–Fock orbitals in x2c-TZVPPall, with a frozen core, and without the empty natural orbitals that MP2 and HSE06 hardly fill. MP2 adds those orbitals and the step to x2c-QZVPPall with diffuse functions, without extrapolating. Whatever the cluster leaves out, such as most of a molecule's binding by dispersion, stays the hybrid's. As a test of the cut, the change from r²SCAN+rVV10 to HSE06-D3(BJ) in the reaction energy differs by 0.02 eV between cluster and slab, or 0% of that value. In six steps of deposition, ωB97M-V's values on a cluster lay a mean 0.07 eV (6%) from its values on the whole slab in our DFT code, mostly binding more, and 0.19 eV (25%) for one adsorption.", "zero_point_terms": "They are harmonic, from the vibrations of 12 atoms at and around the reacting bonds, with all the others held. DFT's are from central differences of 0.03 Å, which soften the turning of an X–H, so that a free H₂'s or HF's reads up to about 200i cm⁻¹. "}, "known_errors": ["Where 17 saddles from the same search were set against experiments, mostly for small molecules on silicon and metals, r²SCAN+rVV10's energy from the gas was off by 0.38 eV on average (70% of their mean size), and too low in 16. Against seven measured activation energies of eliminations from silanes, halodisilanes and germanes in the gas, r²SCAN+rVV10 with zero-point terms was off by 0.18 eV on average (8%), and missed our mark on the changes between like reactions (0.28 eV off, or about 100% of their mean size). On those molecules ωB97M-V (7%) and CCSD(T) (5%) met our marks. The highest step of one atom's removal didn't predict the measured activation energies of eight whole etches of Si and SiO₂, and missed our mark. Three of those, all by halogens or their atoms, had a stage for which no path to a stable product was found, and the other five were off by 0.8 eV on average (about 80%). These checks, and any counts of repeated searches, are from calculations in our DFT code, another code. The quickest 26 of 28 steps that were searched afresh in both codes had the same sort of outcome, though in one a search found only a part of the path. Their r²SCAN+rVV10 barriers and other energies differed by a mean 0.018 eV (under 2%), and by at most 0.05 eV but for two reaction energies (0.13 and 0.28 eV), whose searches probably found different products. The other 2 weren't compared.", "In a random 44 steps with a whole barrier, a harder search from another seed moved that by a mean 0.04 eV (3%), and lowered no highest saddle by over 0.05 eV, but in two it found only a barrier 0.3 or 0.5 eV (5 or 48%) higher. Of eight with a partial or stray path, it lowered one by 1.05 eV (75% of those barriers' mean). Of 11 with no barrier, it gave a saddle in one. ", "Energies are electronic ones, extrapolated to no smearing, with no zero-point, thermal or entropy terms and no spin–orbit coupling. They hold for this slab and coverage, and the slab's size wasn't varied for this case."], "doubts": ["In this step both of the molecule's halves form new bonds. A step in which one atom is taken and the rest escapes as a radical wasn't searched, and may be easier."], "reacting_bonds": {"mechanism_searched": "The reacting Si atom gains F, and the Si atom from which it parts gains F.", "site_and_mechanism": "directly", "bonds_to_form": ["Si49–F85", "Si56–F86"], "bonds_to_break": ["F85–F86", "Si49–Si56"]}, "outcome": "No barrier was found along this path. DFT followed it to the reacted state. It starts 0.08 eV below the reactants apart, with the gas's nearest atom 2.9 Å from one of the surface's. The etchant was led in along one line, and was let go 2.2 Å from the atom at which it was aimed. From any point to a later one the energy rose by no more than 0.01 eV. A free etchant may well be drawn to another atom first. Only one of the molecule's atoms was led. The molecule's second half reaches its atom only as the structure relaxes, on a stretch where no other spin state was tried. It may well land elsewhere, or escape.", "values": [{"quantity": "barrier from the path's start to its end", "definition": "No saddle was found, in r²SCAN+rVV10. The other methods didn't test that.", "eV": {"r²SCAN+rVV10": 0.0}}, {"quantity": "reaction energy", "definition": "The energy of the path's end less that of the reactants apart. It's negative where the step releases energy. The product is the minimum in which this path ends, and may not be the lowest.", "eV": {"r²SCAN+rVV10": -6.88, "CCSD(T) on a cluster": -6.92, "HSE06-D3(BJ)": -6.66, "rev-vdW-DF2": -6.5, "RPBE": -5.83, "ωB97M-V on a cluster": -7.03}, "agreement": "The slab's 3 methods with dispersion agree on the sign, and span 0.38 eV, or 6% of r²SCAN+rVV10's value. RPBE, without dispersion, has the same sign as r²SCAN+rVV10.", "zero_point_term_to_add_eV": {"r²SCAN+rVV10": 0.1}}], "notes": ["A separate search over sites and conformers found no product of this equation alone that lies more than 0.05 eV below this path's."], "states": {"about": "All of these are r²SCAN+rVV10's, unless a key names another method. An atom's number is its place in the cell, and a bonded neighbour is any atom within about 1.3 times the sum of the covalent radii, which at a saddle can be a mere contact. Energies count from the surface before the step, with any arriving gas far away. Stiff vibrations are the harmonic ones above 1300 cm⁻¹, of the atoms around the reacting bonds alone. A slab's gap and edges are those of the whole thin slab at its k-points, surface states and underside included, so they aren't the material's own. Those points omit Γ, so they can overstate even the slab's gap, and serve only to compare states. Where a molecule has no bound empty level, its LUMO is a state of its box. The dipole is the whole cell's, and is positive where its positive end is on top. Bader's charges are left out where their basins were doubtful, and on a slab with covalent bonds between like atoms, where their signs can mislead. Hirshfeld's are on another scale, and are usually several times smaller. ", "in_order": [{"state": "the surface before the step", "is": "a minimum", "lengths_Å": {"Si49–Si56": 2.34}, "stiff_vibrations_per_cm": [2145, 2145, 2147, 2151], "bonded_neighbours_Å": {"Si49": "H73 1.49, Si56 2.34, Si58 2.34, Si46 2.35", "Si56": "H80 1.49, Si53 2.34, Si49 2.34, Si38 2.35"}, "hirshfeld_charges_e": {"Si49": 0.07, "Si56": 0.07}, "gap_eV": {"r²SCAN+rVV10": 2.07, "HSE06-D3(BJ)": 2.51}, "band_edges_from_the_vacuum_eV": {"r²SCAN+rVV10": {"highest_filled": -5.31, "lowest_empty": -3.23}, "HSE06-D3(BJ)": {"highest_filled": -5.54, "lowest_empty": -3.03}}, "dipole_e_Å": 0.0}, {"state": "the arriving gas", "is": "a molecule of F₂", "lengths_Å": {"F85–F86": 1.4}, "bonded_neighbours_Å": {"F85": "F86 1.40", "F86": "F85 1.40"}, "hirshfeld_charges_e": {"F85": 0.0, "F86": 0.0}, "homo_lumo_gap_eV": {"r²SCAN+rVV10": 4.66, "HSE06-D3(BJ)": 7.13}}, {"state": "the path's start", "is": "no minimum, but the outer end of the line along which the etchant was led", "energy_eV": -0.08, "lengths_Å": {"Si49–F85": 3.76, "Si56–F86": 4.99, "F85–F86": 1.42, "Si49–Si56": 2.35}}, {"state": "the path's end", "is": "a minimum", "energy_eV": -6.88, "lengths_Å": {"Si49–F85": 1.62, "Si56–F86": 1.62, "F85–F86": 2.49, "Si49–Si56": 3.68}, "stiff_vibrations_per_cm": [2169, 2170, 2222, 2224], "bonded_neighbours_Å": {"Si49": "H73 1.48, F85 1.62, Si46 2.34, Si58 2.35", "Si56": "H80 1.48, F86 1.62, Si38 2.34, Si53 2.35", "F85": "Si49 1.62", "F86": "Si56 1.62"}, "hirshfeld_charges_e": {"Si49": 0.23, "Si56": 0.23, "F85": -0.17, "F86": -0.17}, "gap_eV": {"r²SCAN+rVV10": 2.05, "HSE06-D3(BJ)": 2.48}, "dipole_e_Å": -0.11}]}, "structures": {"about": "Positions in Å of the reacting groups and the atoms that hold them, with the vacuum along +z. The minima and saddles are r²SCAN+rVV10's. The slab is periodic in its plane, so two bonded atoms may be printed a cell apart.", "the path's start": "Si38 3.84 6.80 12.95; Si46 5.76 2.72 12.96; Si49 5.76 4.08 14.87; Si53 1.92 4.08 14.87; Si56 3.84 5.43 14.86; Si58 7.69 5.43 14.87; H73 5.76 3.21 16.08; H80 3.83 6.31 16.06; F85 4.41 4.68 18.33; F86 4.32 4.59 19.75", "the path's end": "Si38 3.81 6.85 12.93; Si46 5.81 2.65 12.93; Si49 6.20 3.57 15.04; Si53 1.95 4.10 14.91; Si56 3.39 5.95 15.05; Si58 7.65 5.41 14.91; H73 7.03 2.59 15.78; H80 2.53 6.93 15.75; F85 4.82 3.53 15.89; F86 4.74 6.01 15.94"}, "run_times": ["search for the step's paths with the learned potential PET-MAD and D3(BJ), 2 runs (86 atoms): 452 to 2,672 s each on 16 vCPUs (AMD EPYC, Intel Xeon).", "starts for a second search with the learned potential PET-MAD and D3(BJ), 2 runs (86 atoms): 257 to 281 s each on 8 vCPUs (AMD EPYC).", "searches for saddles and their ends with a learned potential, and not DFT, 2 runs (86 atoms): 139 to 221 s each on one shared H100.", "search for the lowest product with the learned potential PET-MAD and D3(BJ) (86 atoms): 203 s on 16 vCPUs (AMD EPYC).", "search for open lines to the bond with the learned potential PET-MAD and D3(BJ) (86 atoms): 665 s on 16 vCPUs (AMD EPYC).", "first guesses at the step's saddles with the learned potential PET-MAD and D3(BJ) (86 atoms): 87 s on 16 vCPUs (Intel Xeon).", "relaxations with a learned potential, and not DFT (86 atoms): 68 s on one shared H100.", "checks of the proposed structures with the learned potential PET-MAD and D3(BJ) (86 atoms): 18 s on 8 vCPUs (AMD EPYC).", "search for an intact product with the learned potential PET-MAD and D3(BJ) (86 atoms): 351 s on 16 vCPUs (AMD EPYC).", "single points of a molecule or a capped cluster in HSE06-D3(BJ), ωB97M-V, r²SCAN+rVV10, in a triple-zeta basis, in PySCF, 3 runs (2 to 22 atoms): 13 to 144 s each on 8 vCPUs (AMD EPYC, Intel Xeon).", "CCSD(T) of a molecule or a capped cluster in a triple-zeta basis, with MP2 in a quadruple-zeta one, in PySCF, 2 runs (2 to 20 atoms): 7 to 280 s each on 8 vCPUs (AMD EPYC, Intel Xeon).", "CCSD(T) of a molecule or a capped cluster in a triple-zeta basis, with MP2 in a quadruple-zeta one, in PySCF (22 atoms): 605 s on 16 vCPUs (AMD EPYC)."]}